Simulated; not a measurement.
{"formula": "KGdMgSe3", "space_group": "Cmcm", "property": "refractive index and optical absorption", "method": {"name": "r²SCAN+rVV10 by independent particles, moved to HSE06's gap, without excitons, local fields, phonons or spin–orbit coupling", "program": "dft", "known_error": "We have no test on magnets, and in our tests on 54 other crystals with direct gaps over 1.2 eV, it missed the refractive index measured below the gap by 3% on average."}, "notes": ["In a magnet one shift for all transitions is crude, and those within an ion's own shell, which colour many such crystals, are missing. r²SCAN+rVV10 misplaces the f levels of Gd, so the transitions from or to them are unreliable.", "The onsets share the error of HSE06's gap. In our tests on 150 semiconductors to which it gave 1 to 4 eV, HSE06 missed the measured gap by 0.3 eV on average, and was up to about 1 eV too narrow in ionic ones.", "The remaining notes are on the crystal's structure and ground state.", "The gap in r²SCAN+rVV10 is typically 20 to 30% too narrow, by our tests.", "r²SCAN+rVV10 can choose the wrong magnetic order, or give one to a crystal that really has none."], "structure": {"cell": {"a": 4.232, "b": 14.442, "c": 11.182}, "sites": [["K", "4c", 0, 0.2555, 0.25], ["Gd", "4a", 0, 0, 0], ["Mg", "4c", 0, 0.5365, 0.25], ["Se", "4c", 0, 0.9335, 0.25], ["Se", "8f", 0, 0.3707, 0.5597]], "relaxed_in": "r²SCAN+rVV10", "starting_structure": "a calculated one from the Alexandria database"}, "values": {"refractive_index_at_long_wavelengths": 2.22, "electronic_permittivity": 4.92, "refractive_index_at_589_nm": 2.34, "refractive_index_at_589_nm_by_polarisation": {"along a": 2.4, "along b": 2.26, "along c": 2.35}, "birefringence_at_long_wavelengths": 0.112, "birefringence_at_589_nm": 0.147, "abbe_number": 13, "onset_of_direct_absorption_at_1_per_μm_eV": 3.42, "onset_above_band_gap_eV": 0.17, "onset_of_direct_absorption_at_10_per_μm_eV": 3.56, "direct_absorption_at_589_nm_per_μm": 0, "efficiency_of_an_ideal_solar_cell_0.5_μm_thick_by_direct_absorption_percent": 1.6}, "ground_state": {"method": "r²SCAN+rVV10", "program": "dft", "energy_above_hull_meV_per_atom": 67, "magnetic_order": "antiferromagnetic"}, "notes_on_the_results": {"notes": ["Every transition is moved up by 0.59 eV, which makes the least direct gap 3.34 eV, as in HSE06. The band gap in HSE06 is 3.24 eV, and without phonons nothing is absorbed between the two.", "The transition across r²SCAN+rVV10's least direct gap is forbidden or nearly so: its Kane energy 2|p|²/m is under 0.01 eV. The first transition at that point whose mean Kane energy is 1 eV or more lies 0.41 eV higher.", "The polarisations' onsets lie close together: their spread, from where one reaches 1 per μm to where all do, is 0.05 eV.", "Up to 10 eV, the mean ε₂, smoothed by 0.1 eV, has peaks of 5.9 at 4.7 eV, 5.8 at 5.3 eV and 8.4 at 6.7 eV."]}, "run_times": {"this_property": ["HSE06 single point with band energies (24 atoms, 12 k-points, bands at 7 k-points, spin-polarised): 62 s on 32 vCPUs (Intel Xeon).", "r²SCAN+rVV10 single point with independent-particle optics (24 atoms, 72 k-points, 339 bands, k·p interpolation between the k-points, spin-polarised): 6.2 min on 16 vCPUs (Intel Xeon).", "r²SCAN+rVV10 single point with independent-particle optics (24 atoms, 72 k-points, 1 k-point for the optics, 99 empty bands, spin-polarised): 1.9 min on 16 vCPUs (Intel Xeon).", "Together these used 2.7 vCPU-hours."]}}